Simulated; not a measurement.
{"formula": "Ba3Zn2Bi2Sb2", "space_group": "C2/m", "property": "electric field gradients and quadrupole couplings", "method": {"name": "r²SCAN+rVV10", "program": "dft", "known_error": "In our tests on 74 crystals, 83 quadrupole couplings of various elements lay typically 10% from the measured ones, and within 25% four times in five, though small ones can be far off."}, "notes": ["The gradients are for atoms at rest. Vzz is the tensor's principal value of largest size. A coupling is the size of eQVzz/h, for the isotope's tabulated quadrupole moment Q (Stone, IAEA, INDC(NDS)-0833, 2021, and for Bi arXiv:2503.19488). A site's number counts its element's sites in the structure's order. The gradients are calculated with harder PAW data than usual, which can change the gradients at elements other than Bi by about a tenth.", "Spin–orbit coupling is left out, which can move the gradients at and beside Bi and Sb. In our tests it moved some heavy elements' by next to nothing, and Bi's in Bi₂Se₃ by over half."], "caution": "Some of these results are doubtful; see the notes after them.", "values": {"sites": {"Ba1": {"Vzz_1e21_V_per_m2": -5.32, "asymmetry": 0.69, "isotope": "137Ba", "quadrupole_coupling_size_MHz": 30.3, "highest_NQR_line_MHz": 16.3}, "Ba2": {"Vzz_1e21_V_per_m2": 2.67, "asymmetry": 0.04, "isotope": "137Ba", "quadrupole_coupling_size_MHz": 15.2, "highest_NQR_line_MHz": 7.62}, "Zn": {"Vzz_1e21_V_per_m2": -0.89, "asymmetry": 0.85, "isotope": "67Zn", "quadrupole_coupling_size_MHz": 2.61, "highest_NQR_line_MHz": 0.708}, "Bi": {"Vzz_1e21_V_per_m2": 18.2, "asymmetry": 0.8, "Vzz_axis": "along b", "isotope": "209Bi", "quadrupole_coupling_size_MHz": 186, "highest_NQR_line_MHz": 29.3}, "Sb": {"Vzz_1e21_V_per_m2": 38.6, "asymmetry": 0.63, "isotope": "121Sb", "quadrupole_coupling_size_MHz": 507, "highest_NQR_line_MHz": 143}}}, "structure": {"cell": {"a": 17.979, "b": 4.838, "c": 7.654, "beta": 113.34}, "sites": [["Ba", "2a", 0, 0, 0], ["Ba", "4i", 0.1411, 0, 0.6015], ["Zn", "4i", 0.3346, 0, 0.0416], ["Bi", "4i", 0.2069, 0, 0.1757], ["Sb", "4i", 0.4932, 0, 0.3096]], "relaxed_in": "r²SCAN+rVV10", "starting_structure": "a calculated one from the Open Quantum Materials Database"}, "ground_state": {"method": "r²SCAN+rVV10", "program": "dft", "energy_above_hull_meV_per_atom": 29, "magnetic_order": "none"}, "notes_on_the_results": {"notes": ["By Löwdin's projections, Bi's p orbital along the axis of Vzz holds 1.35 electrons, and the two across it 1.37 each on average. These counts move charge from anions to cations, so they compare only between sites with like neighbours, and to about 0.03 electron. In our tests an imbalance of under 0.2 electron followed the gradient poorly.", "At Ba1, Ba2, Zn and Sb, a coarser mesh of k-points may change the gradient by up to a quarter, or by 0.04 × 10²¹ V/m² where it is small.", "Where the asymmetry is near 1, Vzz's sign and axis say little."]}, "run_times": {"this_property": ["r²SCAN+rVV10 single point with electric field gradients, 2 runs (9 atoms, 800 eV cutoff): 78 s (648 k-points) and 2.6 min (1,617 k-points) on 16 vCPUs (AMD EPYC).", "r²SCAN+rVV10 single point (9 atoms, 320 k-points): 24 s on 16 vCPUs (AMD EPYC).", "Together these used 69 vCPU-minutes."]}}